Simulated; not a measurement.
{"material": "SrPtIn4", "space_group": "Cmcm (63)", "method": "Plane-wave PAW DFT in our DFT code, on a perfect, fully ordered crystal, which may really be disordered, or stable only at another pressure or temperature. The main method, r²SCAN, relaxed it at 0 K within its space group, and searched its primitive cell for a lower electronic or magnetic state. Its Fermi surface is in r²SCAN, PBEsol, LAK (the meta-GGA of Lebeda, Aschebrock and Kümmel), HSE06 and r²SCAN with spin–orbit coupling, all from that structure and any moments, with no further search. Spin–orbit coupling is left out unless it's named. The interpolated bands were cut into sheets at a row of energies, for a thermal mean at 295 K, and Chambers's formula was summed over the electrons' semiclassical orbits on them, without magnetic breakdown. Except in any section on phonons, the scattering isn't calculated. Every state is assumed to have either the same mean free path λ or the same relaxation time, whose size then cancels from the weak-field Hall coefficient. In r²SCAN with spin–orbit coupling the sheets are the program's coarser ones, since the run with the usual ones failed. The Hall tensors for assumed scattering in r²SCAN with spin–orbit coupling, at 295 K, and any bands' parts of them, come instead from further runs, in which our own code summed the weak-field limit of Chambers's formula over the sheets' triangles, with no orbits. Those sheets were cut at the usual accuracy.", "definitions": "The Hall tensor R is that of E = (R B) × J, and is negative for electrons. Its mean is a third of its trace. The Hall density is 1/|eR|, from that mean, and counts the carriers only for a single round pocket. ρλ is the resistivity times an equal path, and its mean is that of the mean conductivity. The Hall mobility is the size of the mean R over the mean resistivity, so in an anisotropic metal it mixes directions. It's left out where the anisotropy is extreme, or puts it above the mobility for every choice of axes. The ballistic conductance is per area of the named plane. x lies along a, y in the plane of a and b, and z at right angles to both.", "tests": "Our tests, as shares of a Hall tensor's largest component (or of 0.5e-10 m³/C, if that is more), for assumed scattering: in the main method, finer meshes and sheets moved about 4,000 metals' tensors at 0 K by a median 0.3%, about one in 100 by over 10%, and the worst by 56%. Our own sum over the triangles stands in for the orbits where the usual sheets failed, where ρλ differs over tenfold between directions, or where the tensors at 0 and 295 K lie very far apart. In PBEsol, VASP with BoltzTraP2 repeated 131 cells of up to 8 atoms within a median 2.5% for equal paths and 5% for equal times, though a tenth were over about 20% off, and the worst 73%. The finer settings moved the mean transverse magnetoresistance at 100 T nm by a median 0.3% of itself and up to 20%, where it's over 0.001%. HSE06's k-mesh is twice as coarse as the others', and neither it nor the phonons' meshes were tested.", "lab_check": "Our Hall coefficients missed their lab check, which was fixed beforehand for equal paths. In 15 nonmagnetic compounds at room temperature, two of them silicides and none an aluminide, the main method's differed from the measured ones by a median 59%, with one sign wrong, and 5 of 14 elements' signs were wrong too. For equal times the compounds' differed by 57%, with no sign wrong. With the phonons' own scattering they differed by 39%, with no sign wrong, in the 14 that gave a value. Most of the measurements are of films or were read off figures, and three doubtful ones were left out. Other studies of three of our worst misses, which we looked for only afterwards, differ from those used by up to tenfold and lie nearer to ours, so these figures may overstate our errors up to twofold.", "series": ["Crystals in Cmcm with 2+2+4 In, 2 Sr and 2 X in the primitive cell: Hall coefficients"], "doubts": ["Some of these results are doubtful; see the notes after them."], "with_the_phonons'_scattering": "Its phonons weren't calculated, so its stability is unchecked too.", "Hall_coefficient_at_295_K_for_assumed_scattering_1e-10_m3_C": {"r²SCAN": {"equal_mean_free_paths": {"field along a": -0.732, "field along b": 0.897, "field along c": 2.43, "mean": 0.864}, "equal_relaxation_times": {"field along a": 1.07, "field along b": 0.258, "field along c": 2.4, "mean": 1.24}}, "PBEsol": {"equal_mean_free_paths": {"field along a": -1.16, "field along b": 0.74, "field along c": 3.45, "mean": 1.01}, "equal_relaxation_times": {"field along a": 0.753, "field along b": 0.428, "field along c": 3.0, "mean": 1.4}}, "LAK": {"equal_mean_free_paths": {"field along a": 0.132, "field along b": 0.603, "field along c": 2.49, "mean": 1.07}, "equal_relaxation_times": {"field along a": 1.31, "field along b": -0.282, "field along c": 2.59, "mean": 1.2}}, "HSE06": {"equal_mean_free_paths": {"field along a": -0.819, "field along b": 0.743, "field along c": 2.89, "mean": 0.939}, "equal_relaxation_times": {"field along a": 0.989, "field along b": 0.138, "field along c": 2.85, "mean": 1.33}}, "r²SCAN with spin–orbit coupling": {"equal_mean_free_paths": {"field along a": -0.546, "field along b": 0.069, "field along c": 2.01, "mean": 0.51}, "equal_relaxation_times": {"field along a": 0.962, "field along b": -0.07, "field along c": 2.02, "mean": 0.97}}}, "its_mean_for_equal_paths": {"sign": "All 5 methods with a value have it positive, though they share that assumption.", "range_across_methods_1e-10_m3_C": 0.56, "as_percent_of_their_mean_size": 64.0}, "from_that_mean": {"r²SCAN": {"sign": "as of holes", "Hall_density_1e22_per_cm3": 7.22, "Hall_density_per_atom": 1.78, "Hall_mobility_for_each_nm_of_path_cm2_V_s": 0.477}, "PBEsol": {"sign": "as of holes", "Hall_density_1e22_per_cm3": 6.18, "Hall_density_per_atom": 1.52, "Hall_mobility_for_each_nm_of_path_cm2_V_s": 0.566}, "LAK": {"sign": "as of holes", "Hall_density_1e22_per_cm3": 5.81, "Hall_density_per_atom": 1.43, "Hall_mobility_for_each_nm_of_path_cm2_V_s": 0.585}, "HSE06": {"sign": "as of holes", "Hall_density_1e22_per_cm3": 6.65, "Hall_density_per_atom": 1.64, "Hall_mobility_for_each_nm_of_path_cm2_V_s": 0.522}, "r²SCAN with spin–orbit coupling": {"sign": "as of holes", "Hall_density_1e22_per_cm3": 12.2, "Hall_density_per_atom": 3.02, "Hall_mobility_for_each_nm_of_path_cm2_V_s": 0.265}}, "by_band_in_r²SCAN_for_equal_paths": {"about": "The bands near the Fermi level, upwards in energy, but for those with next to no part. Two that a screw axis sticks together on a face of the zone count as one.", "bands": [{"percent_of_the_conductivity": 6.9, "part_of_the_mean_Hall_coefficient_1e-10_m3_C": 2.29}, {"percent_of_the_conductivity": 47.3, "part_of_the_mean_Hall_coefficient_1e-10_m3_C": 0.782}, {"percent_of_the_conductivity": 45.9, "part_of_the_mean_Hall_coefficient_1e-10_m3_C": -2.2}]}, "magnetoresistance": {"about": "The rise of the resistivity in a field, in % and to no finer than 0.001, for equal paths. It depends only on the field times the path. A mean is over fields and currents along x, y and z. These values have no lab check.", "transverse_mean": {"r²SCAN": {"100 T nm": 3.4, "1000 T nm": 63.0}, "PBEsol": {"100 T nm": 3.5, "1000 T nm": 63.0}, "LAK": {"100 T nm": 3.3, "1000 T nm": 62.0}, "HSE06": {"100 T nm": 3.4, "1000 T nm": 63.0}, "r²SCAN with spin–orbit coupling": {"100 T nm": 3.5, "1000 T nm": 74.0}}, "longitudinal_mean": {"r²SCAN": {"100 T nm": 1.2, "1000 T nm": 19.0}, "PBEsol": {"100 T nm": 1.4, "1000 T nm": 20.0}, "LAK": {"100 T nm": 1.1, "1000 T nm": 18.0}, "HSE06": {"100 T nm": 1.2, "1000 T nm": 19.0}, "r²SCAN with spin–orbit coupling": {"100 T nm": 0.95, "1000 T nm": 17.0}}, "in_r²SCAN_at_100_T_nm": {"field along x": {"current along x": 0.83, "current along y": 3.2, "current along z": 2.8}, "field along y": {"current along x": 2.5, "current along y": 1.4, "current along z": 4.5}, "field along z": {"current along x": 1.9, "current along y": 5.5, "current along z": 1.5}}}, "Fermi_surface": {"r²SCAN": {"rho_lambda_1e-16_ohm_m2": {"along a": 13.9, "along b": 24.9, "along c": 18.6, "mean": 18.1}, "mean_speed_1e5_m_s": 8.6, "ballistic_conductance_1e15_S_m2": {"(001)": 0.402, "(100)": 0.491, "(010)": 0.33, "(110)": 0.481, "(101)": 0.468, "(011)": 0.404, "(111)": 0.462}}, "PBEsol": {"rho_lambda_1e-16_ohm_m2": {"along a": 13.8, "along b": 23.9, "along c": 18.6, "mean": 17.8}, "mean_speed_1e5_m_s": 8.09, "ballistic_conductance_1e15_S_m2": {"(001)": 0.405, "(100)": 0.495, "(010)": 0.34, "(110)": 0.486, "(101)": 0.473, "(011)": 0.408, "(111)": 0.467}}, "LAK": {"rho_lambda_1e-16_ohm_m2": {"along a": 13.7, "along b": 27.1, "along c": 18.8, "mean": 18.4}, "mean_speed_1e5_m_s": 8.76, "ballistic_conductance_1e15_S_m2": {"(001)": 0.396, "(100)": 0.492, "(010)": 0.311, "(110)": 0.481, "(101)": 0.47, "(011)": 0.397, "(111)": 0.463}}, "HSE06": {"rho_lambda_1e-16_ohm_m2": {"along a": 13.7, "along b": 25.1, "along c": 18.6, "mean": 18.0}, "mean_speed_1e5_m_s": 9.52, "ballistic_conductance_1e15_S_m2": {"(001)": 0.405, "(100)": 0.496, "(010)": 0.329, "(110)": 0.487, "(101)": 0.471, "(011)": 0.407, "(111)": 0.466}}, "r²SCAN with spin–orbit coupling": {"rho_lambda_1e-16_ohm_m2": {"along a": 14.4, "along b": 26.1, "along c": 20.7, "mean": 19.2}, "mean_speed_1e5_m_s": 8.11, "ballistic_conductance_1e15_S_m2": {"(001)": 0.363, "(100)": 0.471, "(010)": 0.312, "(110)": 0.461, "(101)": 0.446, "(011)": 0.371, "(111)": 0.44}}}, "at_0_K": {"Hall_coefficient_1e-10_m3_C": {"r²SCAN": {"equal_mean_free_paths": {"field along a": -0.042, "field along b": 1.49, "field along c": 2.29, "mean": 1.25}, "equal_relaxation_times": {"field along a": 0.938, "field along b": 0.277, "field along c": 2.23, "mean": 1.15}}}, "largest_change_of_a_component_with_finer_meshes_and_sheets_in_r²SCAN": {"equal_mean_free_paths": {"1e-10_m3_C": 0.02, "percent_of_the_largest_component": 0.9}, "equal_relaxation_times": {"1e-10_m3_C": 0.006, "percent_of_the_largest_component": 0.3}}}, "copper_calculated_likewise": {"Hall_coefficient_at_295_K_1e-10_m3_C": {"with_the_phonons'_scattering": {"r²SCAN": -0.399, "PBEsol": -0.389, "RPBE": -0.477}, "equal_mean_free_paths": {"r²SCAN": -0.357, "PBEsol": -0.358, "LAK": -0.35, "HSE06": -0.375}, "equal_relaxation_times": {"r²SCAN": -0.452, "PBEsol": -0.453, "LAK": -0.444, "HSE06": -0.472}}, "transverse_magnetoresistance_at_100_T_nm_percent": {"r²SCAN": 0.027, "PBEsol": 0.027, "LAK": 0.027, "HSE06": 0.028}}, "structure_in_r²SCAN": {"conventional_cell": {"lengths_A": [4.575, 17.1502, 7.5324], "angles_deg": [90.0, 90.0, 90.0]}, "primitive_vectors_A": [[2.2875, -8.5751, 0.0], [2.2875, 8.5751, 0.0], [0.0, 0.0, 7.5324]], "fractional_sites": [["Sr", 0.6254, 0.3746, 0.25], ["Sr", 0.3746, 0.6254, 0.75], ["Pt", 0.2754, 0.7246, 0.25], ["Pt", 0.7246, 0.2754, 0.75], ["In", 0.0, 0.0, 0.0], ["In", 0.0, 0.0, 0.5], ["In", 0.4321, 0.5679, 0.25], ["In", 0.5679, 0.4321, 0.75], ["In", 0.8152, 0.1848, 0.05], ["In", 0.1848, 0.8152, 0.55], ["In", 0.8152, 0.1848, 0.45], ["In", 0.1848, 0.8152, 0.95]]}, "notes_on_the_results": {"doubts": ["In HSE06 the program warned of a possible lower state, with a gap or unpaired spins, though true metals can get that warning too. None was searched for.", "For a field along at least one axis, the Hall coefficient's sign depends on the scattering.", "In r²SCAN its bands' parts of the mean Hall coefficient for equal paths nearly cancel, so unequal scattering could change even its sign."]}, "run_times": ["r²SCAN relaxation of the crystal, with a search for lower electronic states, in our DFT code (12 atoms): 784 s on 32 vCPUs (AMD EPYC).", "r²SCAN Fermi sheets at 295 K, with their orbits in a magnetic field, in our DFT code (12 atoms): 755 s on 16 vCPUs (Intel Xeon).", "r²SCAN Fermi sheets at 0 K, with their orbits in a magnetic field, in our DFT code, 2 runs (12 atoms): 89 to 159 s each on 16 vCPUs (AMD EPYC, Intel Xeon).", "PBEsol Fermi sheets at 295 K, with their orbits in a magnetic field, in our DFT code (12 atoms): 397 s on 16 vCPUs (Intel Xeon).", "LAK Fermi sheets at 295 K, with their orbits in a magnetic field, in our DFT code (12 atoms): 181 s on 16 vCPUs (AMD EPYC).", "HSE06 Fermi sheets at 295 K, with their orbits in a magnetic field, in our DFT code (12 atoms): 265 s on 16 vCPUs (AMD EPYC).", "r²SCAN with spin–orbit coupling Fermi sheets at 295 K, with their orbits in a magnetic field, in our DFT code, in which at least one calculation stopped for want of memory: 353 s on 16 vCPUs (AMD EPYC).", "r²SCAN with spin–orbit coupling Fermi sheets at 295 K, with their orbits in a magnetic field, in our DFT code (12 atoms): 711 s on 16 vCPUs (Intel Xeon).", "r²SCAN with spin–orbit coupling Fermi sheets at 295 K, for the sum over their triangles, in our DFT code (12 atoms): 468 s on 16 vCPUs (Intel Xeon).", "r²SCAN with spin–orbit coupling Fermi sheets at 295 K, for the sum over their triangles, in our DFT code, in which at least one calculation stopped for want of memory (12 atoms): 309 s on 16 vCPUs (AMD EPYC).", "r²SCAN with spin–orbit coupling Fermi sheets at 295 K, for the sum over their triangles, in our DFT code (12 atoms): 969 s on 32 vCPUs (AMD EPYC)."]}